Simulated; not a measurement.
{"formula": "Zn2P2S6", "space_group": "C2/m", "property": "the gap in a hybrid made for molecules, with unscreened exchange at long range", "method": {"name": "a long-range corrected hybrid, starting from the crystal as relaxed in r²SCAN+rVV10", "program": "dft", "settings": {"hybrid": "CAM-B3LYP"}, "run_in": "CAM-B3LYP", "as_run": ["The DFT code calculated the crystal as relaxed in r²SCAN+rVV10, with no atom moved, in CAM-B3LYP, which has 19% exact exchange at short range and 65% at long range, with parameters fitted to molecules."], "in_general": "CAM-B3LYP (Yanai et al., 2004) and LC-ωPBE (Vydrov and Scuseria, 2006) lack a crystal's screening. Spin–orbit coupling and zero-point motion are left out. Allowing for those, in our tests CAM-B3LYP's gaps were 1 to 3 eV too wide in semiconductors and main-group oxides, and LC-ωPBE's 4 to 5, reaching 5 and 7 with partly filled d shells. CAM-B3LYP was within about 1 eV in alkali halides and alkaline-earth fluorides. The DFT code gives the levels and the moments. Our own scripts find the band edges, taking levels between the k-mesh's points from a like hybrid of shorter range."}, "notes": ["The DFT code calculated the crystal as relaxed in r²SCAN+rVV10, with no atom moved, in CAM-B3LYP, which has 19% exact exchange at short range and 65% at long range, with parameters fitted to molecules."], "values": {"band_gap_by_CAM-B3LYP_in_eV": 5.97}, "structure": {"cell": {"a": 5.946, "b": 10.297, "c": 6.758, "beta": 106.93}, "sites": [["Zn", "4g", 0, 0.1674, 0], ["P", "4i", 0.4434, 0, 0.8303], ["S", "4i", 0.2505, 0, 0.2462], ["S", "8j", 0.2474, 0.3345, 0.2474]], "relaxed_in": "r²SCAN+rVV10", "starting_structure": "a calculated one from the Materials Project"}, "notes_on_the_results": {"notes": ["Band gap (CAM-B3LYP): 5.97 eV, indirect, from a point near k = (0.33, 1, −0.4) to Γ. The least direct gap is 6.43 eV, at a point near k = (0.27, 1, −0.32). r²SCAN+rVV10's own gap is 2.51 eV, and its least direct gap is 2.82 eV. Here k is in the reciprocal axes of the conventional cell."]}, "run_times": {"this_calculation": ["CAM-B3LYP single point (10 atoms, 48 k-points): 26 s on 16 vCPUs (AMD EPYC).", "The DFT code, double-range-separated hybrid single point with band energies (10 atoms, 48 k-points, bands at 8 k-points): 66 s on 16 vCPUs (AMD EPYC).", "Together these used 25 vCPU-minutes."]}}